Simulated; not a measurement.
{"formula": "CsIn2Cl3", "space_group": "Pmc2_1", "property": "electric field gradients and quadrupole couplings", "method": {"name": "r²SCAN+rVV10", "program": "dft", "known_error": "In our tests on 74 crystals, 83 quadrupole couplings of various elements lay typically 10% from the measured ones, and within 25% four times in five, though small ones can be far off."}, "notes": ["The gradients are for atoms at rest. Vzz is the tensor's principal value of largest size. A coupling is the size of eQVzz/h, for the isotope's tabulated quadrupole moment Q (Stone, IAEA, INDC(NDS)-0833, 2021). A site's number counts its element's sites in the structure's order.", "Spin–orbit coupling is left out, which can move the gradients at and beside In. In our tests it moved some heavy elements' by next to nothing, and Bi's in Bi₂Se₃ by over half.", "The remaining notes are on the crystal's structure and ground state.", "The gap of a halide in r²SCAN+rVV10 is typically 25 to 35% too narrow, by our tests."], "values": {"sites": {"Cs": {"Vzz_1e21_V_per_m2": -3.49, "asymmetry": 0.26, "isotope": "133Cs", "quadrupole_coupling_size_MHz": 0.289, "highest_NQR_line_MHz": 0.062}, "In1": {"Vzz_1e21_V_per_m2": 3.37, "asymmetry": 0.43, "isotope": "115In", "quadrupole_coupling_size_MHz": 63.0, "highest_NQR_line_MHz": 10.3}, "In2": {"Vzz_1e21_V_per_m2": -11.1, "asymmetry": 0.21, "isotope": "115In", "quadrupole_coupling_size_MHz": 208, "highest_NQR_line_MHz": 34.5}, "Cl1": {"Vzz_1e21_V_per_m2": -5.04, "asymmetry": 0.12, "Vzz_axis": "at 85° to its shortest bond (to In)", "isotope": "35Cl", "quadrupole_coupling_size_MHz": 9.96, "highest_NQR_line_MHz": 4.99}, "Cl2": {"Vzz_1e21_V_per_m2": -2.84, "asymmetry": 0.47, "Vzz_axis": "at 90° to its shortest bond (to In)", "isotope": "35Cl", "quadrupole_coupling_size_MHz": 5.62, "highest_NQR_line_MHz": 2.91}, "Cl3": {"Vzz_1e21_V_per_m2": 6.3, "asymmetry": 0.13, "Vzz_axis": "towards a neighbouring In", "isotope": "35Cl", "quadrupole_coupling_size_MHz": 12.4, "highest_NQR_line_MHz": 6.24}}}, "structure": {"cell": {"a": 4.225, "b": 11.009, "c": 8.406}, "sites": [["Cs", "2a", 0, 0.1006, 0], ["In", "2a", 0, 0.2836, 0.4653], ["In", "2b", 0.5, 0.4856, 0.9238], ["Cl", "2a", 0, 0.3962, 0.1221], ["Cl", "2b", 0.5, 0.115, 0.3297], ["Cl", "2b", 0.5, 0.2743, 0.7691]], "relaxed_in": "r²SCAN+rVV10", "starting_structure": "a calculated one from the Alexandria database"}, "ground_state": {"method": "r²SCAN+rVV10", "program": "dft", "energy_above_hull_meV_per_atom": 92, "magnetic_order": "none"}, "notes_on_the_results": {"notes": ["By Löwdin's projections, Cl1's p orbital along the axis of Vzz holds 1.86 electrons, and the two across it 1.77 each on average; Cl2's p orbital along the axis of Vzz holds 1.85 electrons, and the two across it 1.80 each on average; Cl3's p orbital along the axis of Vzz holds 1.74 electrons, and the two across it 1.85 each on average. These counts move charge from anions to cations, so they compare only between sites with like neighbours, and to about 0.03 electron. In our tests an imbalance of under 0.2 electron followed the gradient poorly."]}, "run_times": {"this_property": ["r²SCAN+rVV10 single point with electric field gradients (12 atoms, 120 k-points): 42 s on 4 vCPUs (Intel Xeon).", "r²SCAN+rVV10 single point (12 atoms, 120 k-points): 46 s on 4 vCPUs (Intel Xeon).", "Together these used 5.9 vCPU-minutes."]}}